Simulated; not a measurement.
{"formula": "KLaS2", "space_group": "R-3m", "property": "Seebeck coefficient against doping and temperature", "of": {"carriers": "electrons"}, "method": {"name": "Boltzmann equation at a constant relaxation time, on HSE06's bands with spin–orbit coupling, as our own script fitted them to its levels and r²SCAN's", "program": "The DFT code and BoltzTraP2 26.3.1", "known_error": "In our only tests with gaps over 1 eV in r²SCAN, on three oxides and TiCoSb, whose gaps reach 2.2 eV, it fell short of all 14 measured coefficients, typically by a third."}, "notes": ["BoltzTraP2 interpolated the bands from 195 k-points that symmetry leaves distinct, and misses further points near the edges by about 2 meV.", "Each mass is that of one parabolic band with as many electrons and the same conductivity or Seebeck coefficient.", "The values without an axis are for grains of all orientations side by side.", "While one sign of carrier conducts, the coefficient depends on how the relaxation time changes with energy, and not on its length. The second set of values has scattering in proportion to the density of states, which in doped crystals missed measurements by more, nearly always falling short, and sometimes had the wrong sign.", "The highest power factor is sought among the dopings of 10¹⁷ to 10²¹ per cm³ that give the coefficient the carriers' own sign, and leave the Fermi level within 0.5 eV of the gap.", "Doping only moves the Fermi level in the static crystal's bands, which is crude at 10²¹ per cm³. Phonon drag and polarons are left out, and whether the crystal can be so doped or so heated isn't calculated.", "The remaining notes are on the crystal's structure and ground state.", "The gap in r²SCAN+rVV10 is typically 20 to 30% too narrow, by our tests."], "structure": {"cell": {"a": 4.273, "c": 21.747}, "sites": [["K", "3a", 0, 0, 0], ["La", "3b", 0, 0, 0.5], ["S", "6c", 0, 0, 0.2374]], "relaxed_in": "r²SCAN+rVV10", "starting_structure": "a measured one from the Crystallography Open Database"}, "values": {"net_doping_per_cm3": [1e+18, 1e+19, 1e+20, 1e+21], "seebeck_coefficient_microvolt_per_K": {"300 K": [-546, -349, -163, -45], "600 K": [-635, -437, -243, -86], "900 K": [-687, -489, -294, -120]}, "seebeck_coefficient_with_scattering_by_density_of_states_microvolt_per_K": {"300 K": [-496, -301, -125, -24], "600 K": [-585, -388, -197, -49], "900 K": [-635, -437, -242, -73]}, "seebeck_coefficient_by_axis_microvolt_per_K": {"a": {"300 K": [-546, -349, -164, -46], "600 K": [-636, -438, -245, -89], "900 K": [-691, -493, -298, -127]}, "c": {"300 K": [-545, -348, -162, -42], "600 K": [-631, -433, -240, -77], "900 K": [-678, -480, -284, -104]}}, "conductivity_over_relaxation_time_1e18_per_ohm_m_s": {"300 K": [0.045, 0.45, 4.5, 40], "600 K": [0.043, 0.43, 4.3, 39], "900 K": [0.041, 0.41, 4.1, 38]}, "conductivity_over_relaxation_time_by_axis_1e18_per_ohm_m_s": {"a": {"300 K": [0.047, 0.47, 4.6, 43], "600 K": [0.045, 0.45, 4.5, 42], "900 K": [0.044, 0.44, 4.3, 41]}, "c": {"300 K": [0.041, 0.41, 4.1, 36], "600 K": [0.039, 0.39, 3.9, 34], "900 K": [0.037, 0.37, 3.6, 31]}}, "fermi_level_above_the_conduction_band_bottom_eV": {"300 K": [-0.1, -0.04, 0.04, 0.23], "600 K": [-0.25, -0.13, 0.0, 0.22], "900 K": [-0.43, -0.25, -0.06, 0.2]}, "conductivity_mass_in_electron_masses": {"300 K": [0.63, 0.63, 0.63, 0.7], "600 K": [0.65, 0.65, 0.66, 0.72], "900 K": [0.68, 0.68, 0.69, 0.75]}, "seebeck_mass_in_electron_masses": {"300 K": [1.5, 1.5, 1.5, 1.5], "600 K": [1.5, 1.5, 1.5, 1.5], "900 K": [1.5, 1.5, 1.5, 1.5]}, "highest_power_factor_over_relaxation_time_1e10_W_per_m_K2_s": {"300 K": 12, "600 K": 33, "900 K": 56}, "doping_at_that_power_factor_per_cm3": {"300 K": 1e+20, "600 K": 4e+20, "900 K": 7e+20}, "seebeck_coefficient_at_that_power_factor_microvolt_per_K": {"300 K": -139, "600 K": -140, "900 K": -146}, "gap_of_these_bands_eV": 3.43}, "ground_state": {"method": "r²SCAN+rVV10", "program": "dft", "energy_above_hull_meV_per_atom": 0, "magnetic_order": "none"}, "notes_on_the_results": {"notes": ["The bands are r²SCAN's, corrected by a fit to HSE06's own levels at 56 k-points. Near the edges the fit misses a point that is left out of it by about 3 meV, on average.", "The bands have a gap of 3.43 eV, against a gap of 2.95 eV in r²SCAN with spin–orbit coupling. HSE06 places f bands only roughly, so these results would be unreliable if the narrow f bands of La lay near a band edge, which this calculation doesn't tell.", "Within 0.3 eV of their bottom, the conduction bands have minima at the zone-boundary point k = (0, 0.5, 1) (3 valleys). Here k is in the reciprocal axes of the conventional cell. Valleys with a barrier of under 15 meV between them count as one."]}, "run_times": {"this_property": ["r²SCAN single point, 2 runs (4 atoms): 4 s (108 k-points) and 5 s (392 k-points) on 4 vCPUs (AMD EPYC).", "r²SCAN single point with band energies, 2 runs (4 atoms, 108 k-points): 5 s (bands at 68 k-points) and 6 s (bands at 8 k-points) on 4 vCPUs (AMD EPYC).", "r²SCAN+SOC single point with band energies, 5 runs (4 atoms, 108 k-points): from 9 s (bands at 4 k-points) to 22 s (bands at 48 k-points) on 4 vCPUs (Intel Xeon), summing to 79 s.", "r²SCAN+SOC single point with band energies (4 atoms, 108 k-points, bands at 149 k-points): 19 s on 16 vCPUs (Intel Xeon).", "Gaussian-process model of a hybrid's correction to the bands, 3 runs: 1 to 2 s each on 4 vCPUs (AMD EPYC), summing to 4 s.", "HSE06+SOC single point with band energies, 2 runs (4 atoms, 49 k-points, light settings): 57 s (bands at 28 k-points) and 57 s (bands at 20 k-points) on 16 vCPUs (Intel Xeon).", "BoltzTraP2, band interpolation and Boltzmann transport (4 atoms, 6 bands, 195 irreducible k-points): 7 s on 4 vCPUs (AMD EPYC).", "BoltzTraP2, band interpolation and search for valleys (4 atoms, 6 bands, 195 irreducible k-points): 4 s on 4 vCPUs (AMD EPYC).", "Together these used 43 vCPU-minutes."]}}